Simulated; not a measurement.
{"formula": "CrNbO4", "space_group": "C2/m", "property": "orbital make-up of the electronic states", "method": {"name": "r²SCAN+U (U = 1 eV on Cr), with Löwdin's projections of the states", "program": "our DFT code", "known_error": "In our tests on eleven compounds of Cr to Ni, VASP's U, which acts on other orbitals than our DFT code's, gave the d states 1 to 9 points more of the valence edge, in one made the lowest empty state another band's, and moved the d states' centre up by up to 0.4 eV and the anion's p down by up to 0.6 in the five where those were compared, while another choice of orbitals often changes a share by 10 to 60% of itself."}, "notes": ["Our DFT code projects the states on free atoms' orbitals, made orthogonal by Löwdin's method, and our own script averages over energy, so counts and shares are approximate.", "A shell's centre is the mean energy of the middle 80% of its filled states, over all its element's atoms, and its marks are the means around their 10% and 90% points. Its count includes its share of the bonds, so a formally empty shell has one too.", "What a shell has below the lowest energy that is counted, as in the 2s bands of N, O and F, is left out, so its count can be short.", "Energies are from the valence-band top, and states are counted down to −12 eV. A shell may have gaps between its marks, so its centre is a mean and needn't be a level. Weight in a distant band can pull a mark far out, and the centre too.", "The U lowers the filled states of the shell that it acts on and raises the empty ones, so these figures depend on its size.", "The shares of the highest filled and the lowest empty state are means over any states that are degenerate with them. Those within 0.3 eV can differ, since a flatter band nearby can outweigh that state.", "The rest of the states lies in shells that aren't named, such as most elements' outer s, or in no orbital, as between the atoms. Most metals' empty p shells aren't projected on, so their neighbours' counts and shares take in part of that weight.", "The remaining notes are on the crystal's structure and ground state.", "In our tests on oxides, the gap in r²SCAN with a U missed measured ones by 0.5 eV on average, and was about as often too wide as too narrow.", "r²SCAN+U can choose the wrong magnetic order, or give one to a crystal that really has none."], "structure": {"cell": {"a": 12.337, "b": 3.871, "c": 6.605, "beta": 107.78}, "sites": [["Cr", "4i", 0.204, 0, 0.32], ["Nb", "4i", 0.1044, 0, 0.7305], ["O", "4i", 0.0545, 0, 0.3624], ["O", "4i", 0.1423, 0, 0.0143], ["O", "4i", 0.2606, 0, 0.643], ["O", "4i", 0.3631, 0, 0.3008]], "relaxed_in": "r²SCAN+U (U = 1 eV on Cr)", "starting_structure": "a calculated one from the Open Quantum Materials Database"}, "values": {"filled_shells": {"Cr 3d": {"electrons_per_atom": 4.0, "centre_eV": -2.4, "lower_mark_eV": -5.6, "upper_mark_eV": -0.4}, "Nb 4d": {"electrons_per_atom": 2.5, "centre_eV": -4.73, "lower_mark_eV": -6.1, "upper_mark_eV": -2.4}, "O 2p": {"electrons_per_atom": 4.9, "centre_eV": -3.65, "lower_mark_eV": -5.8, "upper_mark_eV": -1.7}}, "shares_within_0.3_eV_of_the_valence_band_top_percent": {"Cr 3d": 60, "O 2p": 33, "Nb 4d": 4, "the rest": 3}, "shares_within_0.3_eV_of_the_conduction_band_bottom_percent": {"Nb 4d": 49, "Cr 3d": 33, "O 2p": 12, "the rest": 6}, "shares_of_the_highest_filled_state_percent": {"Cr 3d": 57, "O 2p": 37, "Nb 4d": 4, "the rest": 3}, "shares_of_the_lowest_empty_state_percent": {"Nb 4d": 61, "Cr 3d": 26, "O 2p": 12, "the rest": 1}}, "ground_state": {"method": "r²SCAN+U", "program": "our DFT code", "energy_above_hull_meV_per_atom": 0, "magnetic_order": "antiferromagnetic"}, "run_times": {"this_property": ["Our DFT code, r²SCAN+U single point with density of states (24 atoms, 7×7×7 k-mesh, 15×15×15 k-mesh for the density of states, spin-polarised): 5.0 min on 16 vCPUs (AMD EPYC)."]}}